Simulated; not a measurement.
{"formula": "ZnIn14Ga", "space_group": "Cmmm", "property": "relaxed structure and formation energy", "method": {"name": "r²SCAN", "program": "dft", "known_error": "On alloys and other crystals with few anions or none in our tests, it missed measured formation enthalpies by 0.05 eV per atom and volumes by 1.5% on average. Its competing phases and elements may have used any of our builds. Put on one zero, their energies agreed within 0.13 meV per atom in nine of ten, but about one magnetic run in fifty ended in another state."}, "notes": ["A learned potential took the relaxation's first steps, and DFT finished it. No distortion of lower symmetry was looked for, except any that an order of spins or orbitals brings, so the crystal may be unstable against one.", "The hull is built from a list of measured and predicted phases of these elements, in the same method. Most of those were relaxed by a learned potential and then loosely by DFT, which in a few left the potential's cell as it was.", "A label such as In1 counts that element's sites, in the structure's order.", "The formation energy is relative to hcp Zn, tetragonal In and α-Ga.", "Our list of phases has no other structure of this formula, so none was compared."], "values": {"formation_energy_eV_per_atom": 0.041, "energy_above_hull_meV_per_atom": 58, "cohesive_energy_eV_per_atom": 2.33, "band_gap_eV": 0.0, "states_at_fermi_level_per_eV_per_atom": null, "unenhanced_sommerfeld_coefficient_mJ_per_K2_per_mol_of_atoms": null, "density_g_per_cm3": 7.22, "volume_Å3_per_atom": 25.06, "magnetic_order": "none", "dimensions_of_bonding": 3, "is_polar": false, "nearest_neighbours_Å": {"Zn–In": 3.06, "In–In": 3.16, "In–Ga": 3.17}, "neighbours": {"Zn": "12 In (4 at 3.06, 4 at 3.31 and 4 at 3.32 Å) [cuboctahedron]", "In1, In2 and In4": "12 In at 3.26 to 3.43 Å [cuboctahedron]", "In3": "8 In (4 at 3.16 and 4 at 3.23 Å), 2 Zn at 3.32 Å and 2 Ga at 3.32 Å [cuboctahedron]", "In5": "10 In at 3.16 to 3.41 Å, 1 Ga at 3.25 Å and 1 Zn at 3.31 Å [cuboctahedron]", "In6": "1 Zn at 3.06 Å, 1 Ga at 3.17 Å and 10 In at 3.23 to 3.43 Å [cuboctahedron]", "Ga": "12 In (4 at 3.17, 4 at 3.25 and 4 at 3.32 Å) [cuboctahedron]"}, "lowest_mixture_of_other_formulas": [{"formula": "In", "space_group": "Cmce", "share_of_atoms": 0.875, "formation_energy_eV_per_atom": -0.019, "lies_below_the_elements_reference": true, "structure_is_by_analogy": true}, {"formula": "Ga", "share_of_atoms": 0.062}, {"formula": "Zn", "share_of_atoms": 0.062}], "energy_above_that_mixture_meV_per_atom": 58}, "structure": {"cell": {"a": 9.08, "b": 9.718, "c": 9.088}, "sites": [["Zn", "2a", 0, 0, 0], ["In", "2c", 0.5, 0, 0.5], ["In", "2d", 0, 0, 0.5], ["In", "4e", 0.25, 0.25, 0], ["In", "4f", 0.25, 0.25, 0.5], ["In", "8n", 0, 0.2546, 0.2424], ["In", "8o", 0.2421, 0, 0.2344], ["Ga", "2b", 0.5, 0, 0]], "relaxed_in": "r²SCAN", "before_relaxation": {"source": "a calculated one from the Alexandria database", "space_group": "Cmmm", "cell": {"a": 9.11, "b": 10.178, "c": 8.94}, "sites": [["Zn", "2a", 0, 0, 0], ["In", "2c", 0.5, 0, 0.5], ["In", "2d", 0, 0, 0.5], ["In", "4e", 0.25, 0.25, 0], ["In", "4f", 0.25, 0.25, 0.5], ["In", "8n", 0, 0.2527, 0.2446], ["In", "8o", 0.2437, 0, 0.2347], ["Ga", "2b", 0.5, 0, 0]]}}, "notes_on_the_results": {"notes": ["No moments survive from a start with parallel spins.", "No value is given for the states at the Fermi level or the Sommerfeld coefficient, since the k-mesh may be too coarse for them."]}, "run_times": {"relaxation_and_ground_state": ["The learned potential PET-MAD, first guess at the structure, which DFT may not use (16 atoms): 14 s on 4 vCPUs (AMD EPYC).", "r²SCAN single point, 2 runs (16 atoms): 21 s (96 k-points, light settings) and 30 s (32 k-points, spin-polarised) on 4 vCPUs (Intel Xeon).", "r²SCAN single point (16 atoms, 96 k-points, spin-polarised, light settings): 19 s on 16 vCPUs (Intel Xeon).", "r²SCAN relaxation, 2 runs (16 atoms): 25 s (108 k-points, 10 steps) and 58 s (512 k-points, 11 steps) on 16 vCPUs (AMD EPYC).", "r²SCAN single point with band energies (16 atoms, 108 k-points, bands at 109 k-points): 31 s on 16 vCPUs (Intel Xeon).", "Together these used 40 vCPU-minutes."]}}